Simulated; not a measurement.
{"formula": "TiNiRhGa", "space_group": "I-4m2", "property": "plasma frequency and Fermi velocity", "method": {"name": "r²SCAN", "program": "The DFT code and BoltzTraP2 26.3.1", "known_error": "In our tests on 28 metals, its plasma frequencies missed the measured ones by 13% in the median and were mostly too high, most of all in the magnets Fe and FeSn, at 1.7 and 2.6 times the measured."}, "notes": ["BoltzTraP2 interpolated the bands from 851 irreducible k-points. The sums over the Fermi surface are at 300 K, without spin–orbit coupling. The plasma frequency is Drude's, unscreened. All electrons are taken to have one mean free path λ, which isn't calculated. Correlations that make electrons heavier are left out."], "values": {"plasma_frequency_eV": 1.96, "rms_fermi_velocity_1e5_m_per_s": 3.01, "resistivity_times_mean_free_path_1e-16_ohm_m2": 41.5, "lowest_plasma_frequency_eV": 1.56, "highest_plasma_frequency_eV": 2.57, "resistivity_times_mean_free_path_along_best_axis_1e-16_ohm_m2": 25.7, "resistivity_times_mean_free_path_along_worst_axis_1e-16_ohm_m2": 59.8}, "structure": {"cell": {"a": 3.884, "c": 7.041}, "sites": [["Ti", "2a", 0, 0, 0], ["Ni", "2c", 0, 0.5, 0.25], ["Rh", "2d", 0, 0.5, 0.75], ["Ga", "2b", 0, 0, 0.5]], "relaxed_in": "r²SCAN", "starting_structure": "a calculated one from the Alexandria database"}, "ground_state": {"method": "r²SCAN", "program": "dft", "energy_above_hull_meV_per_atom": 33, "magnetic_order": "none"}, "notes_on_the_results": {"notes": ["The plasma frequency is 1.56 eV in the ab plane and 2.57 along c, with a root mean square of 1.96. On their own k-mesh, these sums have 0.22 states per eV and atom at the Fermi level.", "The resistivity times λ is 59.8 × 10⁻¹⁶ Ω m² in the ab plane and 25.7 along c, with a harmonic mean of 41.5."]}, "run_times": {"this_property": ["r²SCAN single point with band energies, 5 runs (4 atoms, 800 k-points): from 14 s (bands at 320 k-points) to 36 s (bands at 330 k-points) on 4 vCPUs, summing to 1.9 min.", "BoltzTraP2, band interpolation and Boltzmann transport, 3 runs (4 atoms, 5 bands): from 5 s (163 irreducible k-points) to 8 s (851 irreducible k-points) on 4 vCPUs (Intel Xeon), summing to 18 s.", "Together these used 8.8 vCPU-minutes."]}}